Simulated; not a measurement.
{"formula": "Sr2YSbO6", "space_group": "Fm-3m", "property": "Mössbauer parameters", "of": {"nucleus": "121Sb"}, "method": {"name": "r²SCAN", "program": "dft", "known_error": "In our tests its isomer shifts missed 16 measured ones by 0.5 mm/s on average, and its quadrupole couplings missed 83 measured ones of various elements, three of them Sb's, by 10% in the median."}, "notes": ["The parameters are for atoms at rest. Velocities are for the γ ray of 37.13 keV.", "The isomer shift is against InSb, from the density at the nucleus by a straight line that is fitted to the measured shifts of 16 sites. In our tests that line put InSb itself at +0.47 mm/s, and not at zero. How well it ranks similar crystals hasn't been tested.", "The values leave out spin–orbit coupling.", "The remaining notes are on the crystal's structure and ground state.", "A real form can lie above another if it is made at high pressure or temperature. DFT can also misrank two forms, as r²SCAN puts rutile above anatase, and hcp Co above bcc.", "The gap in r²SCAN is typically 20 to 30% too narrow, by our tests."], "caution": "The crystal's structure or ground state is in some doubt; see the notes after the results.", "structure": {"cell": {"a": 8.308}, "sites": [["Sr", "8c", 0.25, 0.25, 0.25], ["Y", "4a", 0, 0, 0], ["Sb", "4b", 0.5, 0.5, 0.5], ["O", "24e", 0.2632, 0, 0]], "relaxed_in": "r²SCAN", "starting_structure": "a calculated one from the Materials Project"}, "values": {"sites": {"Sb": {"isomer_shift_mm_per_s": 8.79, "quadrupole_coupling_mm_per_s": 0}}}, "ground_state": {"method": "r²SCAN", "program": "dft", "energy_above_hull_meV_per_atom": 48, "magnetic_order": "none"}, "notes_on_the_results": {"notes": ["By Löwdin's projections, Sb's valence shell holds 0.91 s and 1.80 p electrons. These counts move charge from anions to cations, so they compare only between sites with like neighbours, and to about 0.03 electron. In a few test crystals an s electron was worth about −19 mm/s of shift, and a p electron +1.", "The remaining notes are on the crystal's structure and ground state.", "The crystal lies 48 meV per atom above another structure of this formula, one from the Materials Project in space group P2_1/c."]}, "run_times": {"this_property": ["r²SCAN single point with electric field gradients (10 atoms, 7×7×7 k-mesh): 5 s on 4 vCPUs (AMD EPYC).", "r²SCAN single point (10 atoms, 7×7×7 k-mesh): 7 s on 4 vCPUs (AMD EPYC).", "Together these used 48 vCPU-seconds."]}}